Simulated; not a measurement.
{"formula": "TiTa2Nb3", "space_group": "C2/m", "property": "plasma frequency and Fermi velocity", "method": {"name": "r²SCAN", "program": "The DFT code and BoltzTraP2 26.3.1", "known_error": "In our tests on 28 metals, its plasma frequencies missed the measured ones by 13% in the median and were mostly too high, most of all in the magnets Fe and FeSn, at 1.7 and 2.6 times the measured."}, "notes": ["BoltzTraP2 interpolated the bands from 16501 irreducible k-points. The sums over the Fermi surface are at 300 K, without spin–orbit coupling. The plasma frequency is Drude's, unscreened. All electrons are taken to have one mean free path λ, which isn't calculated. Correlations that make electrons heavier are left out."], "structure": {"cell": {"a": 13.957, "b": 4.652, "c": 8.079, "beta": 125.28}, "sites": [["Ti", "4i", 0.1269, 0, 0.1275], ["Ta", "4i", 0.211, 0, 0.8747], ["Ta", "4i", 0.4616, 0, 0.1289], ["Nb", "4i", 0.0411, 0, 0.374], ["Nb", "4i", 0.2902, 0, 0.6199], ["Nb", "4i", 0.3759, 0, 0.3768]], "relaxed_in": "r²SCAN", "starting_structure": "a calculated one from the Alexandria database"}, "values": {"plasma_frequency_eV": 4.78, "rms_fermi_velocity_1e5_m_per_s": 3.25, "resistivity_times_mean_free_path_1e-16_ohm_m2": 7.76, "lowest_plasma_frequency_eV": 4.43, "highest_plasma_frequency_eV": 5.2, "resistivity_times_mean_free_path_along_best_axis_1e-16_ohm_m2": 7.04, "resistivity_times_mean_free_path_along_worst_axis_1e-16_ohm_m2": 8.71}, "ground_state": {"method": "r²SCAN", "program": "dft", "energy_above_hull_meV_per_atom": 27, "magnetic_order": "none"}, "notes_on_the_results": {"notes": ["The plasma frequency is 5.20 eV at 13° from a, 4.69 at 13° from the normal to the ab plane and 4.43 along b, with a root mean square of 4.78. On their own k-mesh, these sums have 1.48 states per eV and atom at the Fermi level.", "The resistivity times λ is 7.04 × 10⁻¹⁶ Ω m² at 14° from a, 7.69 at 14° from the normal to the ab plane and 8.71 along b, with a harmonic mean of 7.76."]}, "run_times": {"this_property": ["r²SCAN single point with band energies, 29 runs (12 atoms, 240 k-points): from 15 s (bands at 94 k-points) to 50 s (bands at 1,178 k-points) on 16 vCPUs (AMD EPYC), summing to 19 min.", "BoltzTraP2, band interpolation and Boltzmann transport, 4 runs (12 atoms, 13 bands): from 5 s (94 irreducible k-points) to 27 s (2,046 irreducible k-points) on 4 vCPUs (AMD EPYC), summing to 46 s.", "BoltzTraP2, band interpolation and Boltzmann transport, 2 runs (12 atoms, 13 bands): 81 s (5,762 irreducible k-points) and 16 min (16,501 irreducible k-points) on 32 vCPUs (AMD EPYC).", "Together these used 14 vCPU-hours."]}}